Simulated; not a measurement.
{"formula": "CdO", "space_group": "Fm-3m", "property": "Raman spectrum", "method": {"name": "harmonic modes at Γ, from force constants by perturbation theory in r²SCAN", "program": "The DFT code, with our own scripts for the modes and their symmetries", "known_error": "In our tests on 40 insulators, half of 110 measured Raman lines were met within 1.4%, and nine in ten within 7%."}, "notes": ["The k-points can move a metal's low modes far: in our tests a denser mesh raised one by half in one metal, and made a large imaginary one real in another.", "The remaining notes are on the crystal's structure and ground state.", "The gap of an oxide of Zn, Cd, In or tetravalent Sn in r²SCAN is often half the real one."], "caution": "The crystal's structure or ground state is in some doubt; see the notes after the results.", "values": {"lines_allowed_by_symmetry": 0, "strongest_line_cm-1": null, "strongest_line_percent_of_area": null, "strongest_line_efficiency_1e-9_per_cm_per_sr": 0, "total_efficiency_1e-9_per_cm_per_sr": 0, "lines": [], "optical_modes_by_where_symmetry_allows_them": {"infrared": "T1u"}}, "structure": {"cell": {"a": 4.706}, "sites": [["Cd", "4a", 0, 0, 0], ["O", "4b", 0.5, 0.5, 0.5]], "relaxed_in": "r²SCAN", "starting_structure": "a measured one from the Crystallography Open Database"}, "measured": ["The measured highest infrared-active phonon that isn't an LO mode is 262 cm⁻¹, by infrared spectroscopy (quoted by Das et al., Scientific Reports, 2017).", "A measured frequency includes anharmonicity, which a harmonic one leaves out, and a mode that the measurement doesn't see can lie higher."], "ground_state": {"method": "r²SCAN", "program": "dft", "energy_above_hull_meV_per_atom": 0, "magnetic_order": "none"}, "notes_on_the_results": {"notes": ["There is no first-order Raman line. Weaker scattering by pairs of phonons isn't calculated.", "A separate calculation of its harmonic spectrum, by frozen waves, found no imaginary mode at its own wavevectors.", "The remaining notes are on the crystal's structure and ground state.", "Learned potentials relaxed some other structures of this formula and put them higher, and DFT didn't calculate them, so one may still be lower."]}, "run_times": {"this_property": ["r²SCAN DFPT Γ-point phonons with their ground state (2 atoms, 20×20×20 k-mesh): 57 s on 16 vCPUs (Intel Xeon)."]}}